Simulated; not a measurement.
{"material": "amorphous SiO₂/largely crystalline HfO₂ with an oxide layer of 75% Sr and 25% Ga", "family": "dipole layers between amorphous silica and largely crystalline hafnia", "design": {"dopant": "Sr", "codopant": "Ga", "share": 25}, "added_cations_1e14_per_cm2": {"Ga": 1.81, "Sr": 5.44}, "method": "Learned potentials made this structure. NEP89 quenched the two films, and PET-MAD relaxed them, and then, with every mass set to 25 u, melted the middle of the stack at 5000 K, held it at 3200 K for 4.5 ps, cooled it to 1400 K in 9 ps and then to 100 K, and relaxed it. r²SCAN at 500 eV (PAW, Γ point, dipole correction) then relaxed it for up to 12 steps, towards 0.12 eV/Å. Atoms tagged 0 stayed where the potentials put them, and those tagged 2 moved as one body. The undoped stacks' and crystalline oxides' values were calculated beforehand in the DFT code, with the same PAW files. A threshold shift is the vacuum step of a blank, which is the same stack with a layer of HfO₂, less this stack's.", "check_against_measurements": "This method missed its check: for six elements, differences between mean shifts were 0.32 V off, where 0.25 was allowed and predicting no change gives 0.44. That supports a large change's direction, and not its size. The other quantities are unchecked. No measured shift was compared for Ga. Measured with Sr alone, in other stacks: the most negative of five caps of unknown dose (Kirsch et al., Applied Physics Letters, 2008), whose shifts were 0.25 to 0.6 V in size (Sivasubramani et al., VLSI Symposium 2007).", "limits": "There is no silicon channel, gate metal or fixed charge, and the layer was put at the interface by hand. The potentials have no explicit long-range electrostatics. PET-MAD's energies favour large dipoles more than r²SCAN's do, so it probably exaggerates differences between layers. The slab's free faces can set its gap. The melt's height is fixed by an assumed volume for each oxide, which the added thickness mostly repeats.", "note": "This is one small glass. Its step scatters from glass to glass by 0.6 to 1.2 V, depending on the layer, so only the mean of many is a prediction. A state's shares are as the DFT code divides it among the atoms, and another division would give other shares.", "zero_of_the_shifts": "The blank only adds HfO₂ to HfO₂, which should shift nothing, yet its vacuum step lies 0.26 ± 0.05 V from that of the stack with no layer, for an unknown cause. So the zero of these shifts is unsure by about that much, and those from the blank were mostly more negative than the measured ones.", "threshold_shift_of_all_cells_V": {"mean": -0.777, "standard_error": 0.074, "cells": 128, "mean_from_the_stack_with_no_layer": -0.512}, "r2SCAN": {"vacuum_step_hafnia_less_silica_eV": -1.393, "slab_gap_eV": 3.651, "highest_filled_state_shares": {"Si": 0.02, "O": 0.95, "Hf": 0.0, "Sr": 0.02, "Ga": 0.01}, "lowest_empty_state_shares": {"Si": 0.0, "O": 0.41, "Hf": 0.58, "Sr": 0.01, "Ga": 0.0}, "threshold_shift_V": 0.772, "largest_force_left_eV_per_angstrom": 0.095, "dopants": {"Ga": {"effective_coordination_number": 3.88, "oxygen_bond_angstrom": 1.853, "share_of_its_oxygens_on_Si": 0.62, "share_of_its_oxygens_on_Hf": 0.12}, "Sr": {"effective_coordination_number": 5.32, "oxygen_bond_angstrom": 2.573, "share_of_its_oxygens_on_Si": 0.64, "share_of_its_oxygens_on_Hf": 0.43}}, "Si_O_Si_bridges": 42, "oxygens_on_one_Si": 13, "O_O_bonds": 0}, "structure_from_the_learned_potentials": {"cell_angstrom": [10.5, 10.5, 29.0], "elements": "Si O O Si Si O O O O Si O O O Si O Si O Si O O O O Si O Si Si Si Si O O Si O O O Si Si Si Si O O O O Si O O O Si O O O O O O O O Si O O O O O O O O O Si O Si O Si O Si O O O Hf O O Hf O Hf Hf Hf O O Hf Hf O Hf O O O Hf O Hf O O O O O Hf Hf O O Hf O Hf O O O O O O Hf Hf O O Hf O O O O O Hf O Hf O O O Hf O Hf O O O Hf Hf O O Hf O O O O O Sr O Ga Sr O O O Sr O O Sr Sr Sr O Ga O", "tags": "01111010111010101101110001110011001101001000010100111111110111100010000121221121212121122221121111212221221111211112212212112222221221121211212111111111111111111", "positions_angstrom": [[6.169, 8.598, 8.438], [1.574, 0.115, 10.909], [10.121, 3.311, 9.545], [0.592, 9.343, 10.742], [8.778, 4.069, 13.452], [3.147, 6.063, 6.679], [3.501, 6.415, 10.926], [7.966, 6.501, 5.936], [5.453, 7.958, 9.76], [8.879, 8.354, 12.238], [8.948, 2.54, 13.953], [3.481, 0.656, 8.099], [7.788, 5.022, 14.441], [1.668, 5.991, 7.369], [7.614, 9.093, 12.912], [1.436, 3.488, 6.07], [1.413, 7.966, 11.075], [2.085, 1.657, 11.054], [7.749, 8.847, 8.63], [9.332, 4.645, 16.638], [5.158, 0.943, 10.129], [1.819, 7.061, 14.102], [9.06, 3.06, 6.416], [9.16, 4.525, 7.06], [2.323, 1.757, 8.287], [0.136, 3.928, 10.937], [5.866, 4.39, 12.163], [1.974, 6.585, 10.444], [2.502, 4.258, 5.057], [5.231, 5.897, 5.279], [8.989, 8.032, 9.252], [9.515, 4.37, 11.968], [0.892, 1.212, 8.808], [1.892, 6.64, 8.849], [5.001, 7.096, 11.074], [0.084, 5.226, 15.786], [6.396, 6.218, 6.423], [0.37, 7.676, 14.384], [6.425, 4.864, 7.36], [9.197, 1.808, 7.449], [9.648, 7.399, 13.298], [5.918, 7.503, 7.279], [6.14, 3.351, 6.783], [2.119, 2.193, 6.734], [5.834, 2.175, 7.853], [5.098, 3.172, 11.394], [3.899, 4.96, 5.706], [4.947, 8.076, 12.334], [10.445, 3.09, 5.475], [4.702, 3.563, 6.034], [0.311, 9.274, 14.678], [2.727, 2.45, 9.729], [1.195, 5.222, 10.933], [1.04, 2.736, 11.694], [5.935, 5.766, 11.282], [4.87, 1.58, 11.586], [5.725, 0.714, 12.663], [8.996, 0.958, 9.986], [7.493, 2.953, 5.901], [4.954, 4.704, 13.515], [8.634, 7.594, 10.803], [10.335, 8.963, 9.338], [3.316, 1.5, 12.104], [9.209, 6.753, 8.267], [0.376, 6.528, 6.449], [5.028, 0.92, 8.517], [9.942, 9.562, 11.884], [9.854, 1.72, 8.932], [5.696, 10.062, 8.017], [9.309, 6.097, 6.819], [1.32, 4.409, 7.43], [0.862, 10.42, 15.725], [7.416, 10.149, 22.125], [7.43, 8.716, 18.161], [2.162, 2.414, 23.891], [5.666, 3.785, 22.416], [5.646, 6.216, 19.863], [0.442, 8.97, 18.519], [3.918, 6.369, 23.518], [4.082, 8.666, 18.268], [2.166, 3.784, 22.418], [5.725, 10.048, 18.685], [9.165, 9.035, 22.418], [5.19, 9.293, 14.99], [5.669, 5.223, 23.942], [7.366, 2.183, 19.774], [0.41, 7.408, 19.844], [7.415, 7.623, 21.934], [0.418, 6.37, 23.518], [0.413, 7.622, 21.934], [9.166, 7.665, 23.891], [5.73, 8.766, 20.271], [2.391, 9.854, 18.492], [5.668, 10.474, 23.941], [2.095, 4.836, 18.409], [5.663, 0.979, 20.088], [9.149, 6.286, 20.163], [9.115, 3.498, 20.3], [2.163, 7.664, 23.893], [0.348, 6.043, 18.354], [2.165, 9.034, 22.42], [7.418, 6.37, 23.517], [3.911, 7.622, 21.935], [2.108, 9.609, 16.524], [0.416, 1.121, 23.516], [0.416, 10.148, 22.128], [0.45, 2.261, 19.886], [0.404, 3.467, 18.368], [4.089, 0.7, 18.118], [10.269, 6.883, 15.721], [0.412, 2.372, 21.932], [10.027, 0.205, 16.735], [10.38, 4.677, 14.265], [9.162, 4.829, 18.67], [7.431, 7.376, 19.804], [9.166, 10.473, 23.942], [3.91, 2.372, 21.932], [5.618, 4.876, 18.272], [0.418, 4.899, 22.128], [2.167, 10.472, 23.942], [2.225, 3.51, 20.249], [5.663, 2.415, 23.887], [2.296, 8.753, 20.252], [3.899, 7.282, 19.804], [2.169, 5.222, 23.943], [3.916, 1.121, 23.516], [9.163, 2.415, 23.887], [3.916, 4.898, 22.128], [5.664, 7.664, 23.89], [9.166, 3.786, 22.416], [7.394, 3.52, 18.283], [7.417, 1.121, 23.514], [3.915, 10.148, 22.128], [9.336, 1.037, 19.665], [3.899, 3.544, 18.208], [5.666, 9.036, 22.417], [3.94, 2.215, 19.704], [7.412, 2.374, 21.931], [5.642, 3.486, 20.191], [9.113, 9.965, 18.448], [9.167, 5.224, 23.942], [9.061, 8.811, 20.238], [7.417, 4.901, 22.126], [2.153, 6.224, 20.018], [3.768, 6.06, 18.102], [4.072, 1.055, 15.43], [5.983, 2.602, 15.564], [5.783, 9.374, 13.278], [7.74, 6.924, 15.934], [5.68, 5.514, 16.322], [7.344, 0.744, 18.165], [1.576, 1.21, 15.163], [8.232, 1.16, 12.164], [7.524, 6.047, 18.229], [1.624, 4.958, 16.296], [3.651, 7.508, 15.829], [8.358, 2.264, 16.201], [2.204, 4.708, 13.422], [2.015, 1.032, 19.549], [6.085, 4.283, 14.964], [7.277, 3.694, 12.482]]}, "structure_after_r2SCAN": {"cell_angstrom": [10.5, 10.5, 29.0], "elements": "Si O O Si Si O O O O Si O O O Si O Si O Si O O O O Si O Si Si Si Si O O Si O O O Si Si Si Si O O O O Si O O O Si O O O O O O O O Si O O O O O O O O O Si O Si O Si O Si O O O Hf O O Hf O Hf Hf Hf O O Hf Hf O Hf O O O Hf O Hf O O O O O Hf Hf O O Hf O Hf O O O O O O Hf Hf O O Hf O O O O O Hf O Hf O O O Hf O Hf O O O Hf Hf O O Hf O O O O O Sr O Ga Sr O O O Sr O O Sr Sr Sr O Ga O", "tags": "01111010111010101101110001110011001101001000010100111111110111100010000121221121212121122221121111212221221111211112212212112222221221121211212111111111111111111", "positions_angstrom": [[6.169, 8.598, 8.438], [1.692, 0.087, 10.847], [10.149, 3.308, 9.521], [0.68, 9.331, 10.689], [9.02, 4.051, 13.368], [3.147, 6.063, 6.679], [3.591, 6.409, 10.906], [7.966, 6.501, 5.936], [5.497, 7.962, 9.784], [9.037, 8.343, 12.221], [9.209, 2.515, 13.826], [3.481, 0.656, 8.099], [8.07, 4.996, 14.363], [1.668, 5.991, 7.369], [7.787, 9.059, 12.946], [1.436, 3.488, 6.07], [1.477, 7.947, 11.051], [2.144, 1.642, 11.026], [7.749, 8.847, 8.63], [9.714, 4.552, 16.517], [5.162, 0.89, 10.127], [2.086, 6.952, 13.918], [9.06, 3.06, 6.416], [9.16, 4.525, 7.06], [2.323, 1.757, 8.287], [0.232, 3.924, 10.885], [6.037, 4.33, 12.108], [2.058, 6.567, 10.435], [2.502, 4.258, 5.057], [5.231, 5.897, 5.279], [9.014, 8.048, 9.234], [9.636, 4.471, 11.89], [0.892, 1.212, 8.808], [1.892, 6.64, 8.849], [5.103, 7.044, 11.072], [0.435, 5.165, 15.649], [6.396, 6.218, 6.423], [0.666, 7.605, 14.247], [6.425, 4.864, 7.36], [9.197, 1.808, 7.449], [9.858, 7.385, 13.239], [5.918, 7.503, 7.279], [6.14, 3.351, 6.783], [2.119, 2.193, 6.734], [5.834, 2.175, 7.853], [5.24, 3.11, 11.376], [3.899, 4.96, 5.706], [5.112, 7.946, 12.395], [10.445, 3.09, 5.475], [4.702, 3.563, 6.034], [0.681, 9.205, 14.531], [2.76, 2.468, 9.705], [1.345, 5.163, 10.888], [1.072, 2.696, 11.652], [6.032, 5.699, 11.212], [4.933, 1.536, 11.58], [5.769, 0.639, 12.655], [8.996, 0.947, 9.972], [7.493, 2.953, 5.901], [5.175, 4.639, 13.493], [8.706, 7.61, 10.795], [10.377, 8.965, 9.305], [3.376, 1.543, 12.086], [9.209, 6.753, 8.267], [0.376, 6.528, 6.449], [5.028, 0.92, 8.517], [10.054, 9.575, 11.847], [9.854, 1.72, 8.932], [5.696, 10.062, 8.017], [9.309, 6.097, 6.819], [1.32, 4.409, 7.43], [1.233, 10.348, 15.578], [7.834, 10.062, 21.977], [7.841, 8.623, 17.998], [2.581, 2.326, 23.743], [6.085, 3.697, 22.268], [6.044, 6.142, 19.736], [0.853, 8.886, 18.385], [4.336, 6.281, 23.37], [4.474, 8.579, 18.119], [2.584, 3.696, 22.27], [6.128, 9.964, 18.526], [9.584, 8.948, 22.27], [5.492, 9.241, 15.005], [6.087, 5.136, 23.794], [7.784, 2.087, 19.626], [0.813, 7.326, 19.7], [7.833, 7.536, 21.786], [0.836, 6.283, 23.37], [0.832, 7.535, 21.786], [9.584, 7.577, 23.743], [6.148, 8.692, 20.117], [2.797, 9.772, 18.346], [6.086, 10.386, 23.793], [2.489, 4.754, 18.271], [6.071, 0.898, 19.931], [9.557, 6.203, 20.027], [9.531, 3.411, 20.158], [2.581, 7.576, 23.745], [0.751, 5.967, 18.213], [2.584, 8.947, 22.272], [7.836, 6.282, 23.37], [4.329, 7.535, 21.787], [2.475, 9.55, 16.383], [0.834, 1.033, 23.368], [0.834, 10.06, 21.98], [0.866, 2.178, 19.74], [0.812, 3.384, 18.224], [4.488, 0.617, 17.979], [10.603, 6.82, 15.608], [0.83, 2.284, 21.784], [10.41, 0.118, 16.593], [10.684, 4.619, 14.137], [9.566, 4.747, 18.538], [7.836, 7.297, 19.659], [9.584, 10.386, 23.794], [4.328, 2.284, 21.784], [6.014, 4.793, 18.166], [0.836, 4.812, 21.981], [2.585, 10.385, 23.794], [2.633, 3.43, 20.101], [6.082, 2.327, 23.739], [2.707, 8.672, 20.109], [4.293, 7.201, 19.662], [2.587, 5.134, 23.795], [4.335, 1.033, 23.368], [9.582, 2.327, 23.739], [4.335, 4.811, 21.98], [6.082, 7.577, 23.742], [9.585, 3.698, 22.268], [7.807, 3.427, 18.153], [7.835, 1.034, 23.366], [4.334, 10.06, 21.98], [9.76, 0.954, 19.503], [4.301, 3.448, 18.057], [6.084, 8.948, 22.269], [4.345, 2.129, 19.55], [7.83, 2.287, 21.783], [6.047, 3.409, 20.037], [9.52, 9.878, 18.303], [9.586, 5.136, 23.794], [9.468, 8.73, 20.09], [7.835, 4.813, 21.978], [2.548, 6.136, 19.887], [4.155, 5.972, 17.978], [4.402, 1.015, 15.356], [6.334, 2.528, 15.464], [5.958, 9.295, 13.262], [8.058, 6.908, 15.82], [6.038, 5.45, 16.227], [7.759, 0.656, 18.032], [1.927, 1.147, 15.012], [8.302, 1.134, 12.154], [7.918, 5.956, 18.104], [1.986, 4.9, 16.141], [3.962, 7.396, 15.665], [8.718, 2.185, 16.085], [2.496, 4.57, 13.3], [2.423, 0.95, 19.398], [6.392, 4.212, 14.878], [7.449, 3.651, 12.43]]}, "run_times": ["melt and quench of 2 cells with the learned potential PET-MAD, 64 runs (161 atoms): 2,079 to 7,228 s each on 4 vCPUs (AMD EPYC, Intel Xeon).", "r²SCAN relaxation, 128 runs (161 atoms): 100 to 903 s each on 16 vCPUs (AMD EPYC, Intel Xeon).", "HSE06 single point, 4 runs (161 atoms): 386 to 603 s each on 16 vCPUs (AMD EPYC)."]}